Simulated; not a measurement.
{"formula": "C18H28CuN6O10", "space_group": "P-1", "property": "effective masses", "method": {"name": "r²SCAN+rVV10 without spin–orbit coupling or phonons, as the bare bands' conductivity masses, averaged over each edge's carriers at 300 K", "program": "The DFT code and BoltzTraP2 26.3.1"}, "notes": ["A carrier's mass is the harmonic mean over directions.", "The distance to the next band is the least at one k-point, among the states within 0.1 eV of the edge.", "A density-of-states mass is that of one band with both spins which would hold as many carriers.", "The moments are held in their order, which a real crystal may have lost at 300 K. Another order, even of nearly the same energy, can halve or double a heavy mass.", "Values are capped at 50 mₑ. A heavier mass is only rough, and the interpolation's noise can make it far too light.", "Coordinates of k are in the reciprocal axes of the conventional cell.", "The remaining notes are on the crystal's structure and ground state.", "Without a U, the gap in r²SCAN+rVV10 of a compound with moments on an open d shell can be several times too narrow.", "r²SCAN+rVV10 can choose the wrong magnetic order, or give one to a crystal that really has none."], "caution": "Some of these results are doubtful; see the notes after them.", "values": {"electron_mass_mₑ": 11, "electron_masses_by_direction_mₑ": {"at 21° from the normal to the bc plane": 4.9, "at 16° from b": 19, "normal to the ab plane": "over 50"}, "electron_density_of_states_mass_mₑ": 9.6, "effective_density_of_conduction_states_at_300_K_per_cm3": 7.5e+20, "conduction_bottom_at": "zone-boundary point k = (0, 0, 0.5)", "distance_to_the_next_conduction_band_of_its_spin_eV": 0.1, "distance_to_the_conduction_bottom_of_the_other_spin_eV": 0.0, "hole_mass_mₑ": "over 50", "hole_masses_by_direction_mₑ": {"at 8° from b": "over 50", "at 24° from a": "over 50", "at 14° from the normal to the ab plane": "over 50"}, "hole_density_of_states_mass_mₑ": 10, "effective_density_of_valence_states_at_300_K_per_cm3": 8.4e+20, "valence_top_at": "zone-boundary point k = (−0.5, 0.5, 0.5)", "distance_to_the_next_valence_band_of_its_spin_eV": 1.06, "distance_to_the_valence_top_of_the_other_spin_eV": 0.5}, "structure": {"cell": {"a": 6.043, "b": 6.921, "c": 15.521, "alpha": 99.83, "beta": 97.65, "gamma": 116.42}, "sites": [["N", "2i", 0.014, 0.2243, 0.4335], ["N", "2i", 0.2292, 0.2212, 0.1172], ["N", "2i", 0.2427, 0.1408, 0.9252], ["H", "2i", 0.2022, 0.7002, 0.0702], ["H", "2i", 0.2047, 1.0084, 0.2004], ["H", "2i", 0.2067, 0.2543, 0.2554], ["H", "2i", 0.1951, 0.657, 0.9661], ["H", "2i", 0.2194, 0.8669, 0.8359], ["H", "2i", 0.2327, 0.0785, 0.7845], ["H", "2i", 0.2199, 0.3667, 0.1218], ["H", "2i", 0.252, 0.2896, 0.9205], ["H", "2i", 0.3923, 0.747, 0.3376], ["H", "2i", 0.3848, 0.8145, 0.5017], ["H", "2i", 0.407, 0.3805, 0.5721], ["H", "2i", 0.4171, 0.2659, 0.1237], ["H", "2i", 0.4004, 0.457, 0.7351], ["H", "2i", 0.4219, 0.1696, 0.9526], ["Cu", "1a", 0, 0, 0], ["C", "2i", 0.0103, 0.2747, 0.5286], ["C", "2i", 0.004, 0.3632, 0.7077], ["C", "2i", -0.0006, 0.4162, 0.8056], ["C", "2i", 0.1354, 0.1268, 0.1916], ["C", "2i", 0.1529, -0.0103, 0.8339], ["C", "2i", 0.2186, 0.7167, 0.3586], ["C", "2i", 0.2167, 0.7581, 0.4489], ["C", "2i", 0.234, 0.352, 0.593], ["C", "2i", 0.2296, 0.3969, 0.683], ["O", "2i", 0.179, 0.8285, 0.6229], ["O", "2i", 0.213, 0.6349, 0.176], ["O", "2i", 0.2108, 0.2362, 0.4152], ["O", "2i", 0.2096, 0.5095, 0.8631], ["O", "2i", 0.2259, 0.7715, 0.0201]], "relaxed_in": "r²SCAN+rVV10", "starting_structure": "a measured one from the Crystallography Open Database"}, "ground_state": {"method": "r²SCAN+rVV10", "program": "dft", "energy_above_hull_meV_per_atom": 254, "magnetic_order": "ferromagnetic", "kind_of_order_is_decided_in_this_method": false}, "notes_on_the_results": {"notes": ["Electrons, whose edge lies at the zone-boundary point k = (0, 0, 0.5): 4.86 mₑ at 21° from the normal to the bc plane, 18.9 at 16° from b and 220 normal to the ab plane, with a harmonic mean of 11.4. Their density-of-states mass, that of one band with both spins which would hold as many carriers as all their valleys do, is 9.62 mₑ. At the edge's own wavevector, the next band of its spin lies 0.36 eV higher. Among the states within 0.1 eV of the edge, that vertical distance falls to about 0.10 eV. The other spin's edge lies at about the same level.", "Holes, whose edge lies at the zone-boundary point k = (−0.5, 0.5, 0.5): 70 mₑ at 8° from b, 200 at 24° from a and 450 at 14° from the normal to the ab plane, with a harmonic mean of 140. Their density-of-states mass, that of one band with both spins which would hold as many carriers as all their valleys do, is 10.4 mₑ. At the edge's own wavevector, the next band of its spin lies 1.24 eV lower. Among the states within 0.1 eV of the edge, that vertical distance falls to about 1.06 eV. The other spin's edge lies about 0.50 eV lower.", "The gap of these bands, 0.65 eV, is well under HSE06's, 2.22, but HSE06 can overstate the gaps of such compounds, so either may be the nearer.", "The remaining notes are on the crystal's structure and ground state.", "The magnetic order is undecided, since the lowest states are too close to rank with confidence."], "on_the_method": {"known_error": "We have no test on magnets or on crystals of molecules or on bands as narrow as its electrons' and holes', whose masses depend strongly on the functional, and whose real carriers often hop as small polarons."}}, "run_times": {"this_property": ["r²SCAN+rVV10 single point with band energies, 5 runs (63 atoms, 96 k-points, spin-polarised): from 33 s (bands at 1 k-point) to 4.5 min (bands at 111 k-points) on 16 vCPUs, summing to 11 min.", "BoltzTraP2, band interpolation and Boltzmann transport (63 atoms, 5 bands, 129 irreducible k-points): 2 s on 4 vCPUs (Intel Xeon).", "Together these used 2.9 vCPU-hours."]}}